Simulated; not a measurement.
{"property": "migration barrier, by several methods", "host": "ZnTe", "host_structure": "zinc-blende", "defect": "interstitial Si", "charge": 2, "unpaired_electrons": 0, "definition": "The highest point of the lowest path that was found on which the guest can travel without end in at least one direction, counted from the defect's lowest form (a form is a relaxed local minimum), at a fixed charge and spin. As for diffusion in equilibrium, the path needn't pass through that form, though a guest that starts there has to get out of it first. The guest may take a host atom's site while that atom stays beside it (within 3.3 Å for the lowest form, unless the path has a lower one, and about 4.7 Å on the way, or 0.3 Å more in the larger cell). It leaves out the energy to form the defect, and any trapping at others. That path is r²SCAN's, for travel in all three dimensions, to within about 0.05 eV. A rough first look in r²SCAN tried the charges +4, +2 and 0. This one was taken as the lowest of those over part of the gap. It needn't be the stable one at a given Fermi level.", "in_every_method": "The structures are r²SCAN's, in fixed supercells on the host's r²SCAN lattice, and the other methods' values are at those. A method shares the doubts of those that it builds on. There is no zero-point, thermal or spin–orbit term, and the two functionals have no added dispersion term. The values are for supercells with no spin polarisation, and a state with opposite moments on two parts of the defect can be lower. A charged cell has a uniform background, and no correction, which would nearly cancel in a barrier.", "check_against_measurements": "Only the two functionals were set against measurements of anything like this defect. The search can miss a lower form or path, which no later method would mend, and a measured barrier can include trapping or be along a harder direction.", "methods": [{"method": "r²SCAN", "program": "dft", "how": "Plane-wave PAW DFT, on the host's r²SCAN lattice, with the supercell fixed and all atoms free. Forms were relaxed from many starts and joined by climbing-image elastic bands, in r²SCAN at 420 eV, in 64 sites with 2×2×2 k-points. The search then went on from its low forms and hops in 128 sites with one mean-value k-point. In all it took 110 relaxations and 82 bands in r²SCAN. r²SCAN's barrier is from single points on the deciding structures, at 520 eV with 2×2×2 k-points. Those runs were made earlier, and aren't among the times below.", "known_error": "It missed 10 loosely measured barriers of interstitials, most in nitrides, by 0.43 eV on average (at worst 1.15 too low).", "barrier_eV": 1.17}, {"method": "HSE06", "program": "dft", "how": "r²SCAN's value, plus the change from r²SCAN to HSE06 in self-consistent single points, in 64 sites at 520 eV with 2×2×2 k-points.", "known_error": "With its own structures it did about as well as r²SCAN on those.", "barrier_eV": 1.27}, {"method": "RPA+ on r²SCAN's orbitals", "program": "dft", "how": "r²SCAN's value, plus the change from r²SCAN to exact exchange with random-phase correlation and a local short-range correction, evaluated once on r²SCAN's orbitals. That is for the whole cell of 64 sites at 500 eV, without the cores' correlation, at the one k-point (½, ½, 0).", "known_error": "It wasn't checked on this sort of defect, and was no nearer than r²SCAN to other guests' measured barriers. Another k-point moved its change by up to 0.24 eV in a test with a small gap, and by 0.03 or less in four others.", "barrier_eV": 1.17, "each_run_with_its_scf": ["57.0 minutes on 32 vCPUs, with 30 GiB", "49.2 minutes on 32 vCPUs, with 30 GiB"]}, {"method": "RPA+ on HSE06's orbitals", "program": "dft", "how": "HSE06's value, plus the change from HSE06 to exact exchange with random-phase correlation and a local short-range correction, evaluated once on HSE06's orbitals. That is for the whole cell of 64 sites at 500 eV, without the cores' correlation, at the one k-point (½, ½, 0).", "known_error": "It wasn't checked on this sort of defect, and was no nearer than r²SCAN to other guests' measured barriers. Other k-points moved its change by up to 0.05 eV in five hops in Si and Ge.", "barrier_eV": 1.22, "each_run_with_its_scf": ["56.9 minutes on 32 vCPUs, with 38 GiB", "141.0 minutes on 32 vCPUs, with 38 GiB"]}, {"method": "CCSD(T) embedded in RPA+", "program": "dft", "how": "The value in RPA+ on HSE06's orbitals, plus the change when coupled cluster with singles, doubles and perturbative triples replaces it for a region around the defect, in the same cell and at the same k-point. It keeps about 8 to 11 virtual natural orbitals for each occupied one, with an MP2 correction for more. The rest of the crystal stays in RPA+.", "known_error": "It wasn't checked on this sort of defect, and was no nearer than r²SCAN to other guests' measured barriers. A larger region or more virtual orbitals moved it by up to 0.03 eV in five simple closed-shell hops.", "why_null": "It wasn't run, since a region of whole shells, with all the nearest neighbours of the atoms that change, would have over about 48 occupied orbitals, the limit that was set for these machines' memory.", "barrier_eV": null}], "structures": {"about": "r²SCAN's places in the smaller cell, in Å, of the atoms near the change, at the minimum and then at the saddle, where like atoms are paired by nearness. The saddle needn't lie beside the minimum, so the arrows needn't show a single hop, and an atom's periodic image may be nearer to the guest than the place that is shown.", "unit_cell_ang": [[6.114, 0.0, 0.0], [0.0, 6.114, 0.0], [0.0, 0.0, 6.114]], "supercell_ang": [[0.0, 0.0, 12.228], [12.228, 0.0, 0.0], [0.0, 12.228, 0.0]], "atoms": ["Si 0.00 0.00 0.00 → -0.76 -0.72 -0.77", "Zn -1.62 -1.56 -1.64 → -2.07 -2.05 -2.10", "Te -3.09 -3.06 -3.11 → -3.48 -3.44 -3.49", "Te -3.05 0.05 0.00 → -3.01 0.17 0.12", "Te 0.01 -3.00 0.00 → 0.14 -2.97 0.12", "Te 0.02 0.06 -3.06 → 0.14 0.17 -3.03", "Zn 1.65 -1.56 1.64 → 1.68 -1.41 1.66", "Zn -1.59 1.68 1.62 → -1.44 1.71 1.66", "Zn 1.63 1.67 -1.59 → 1.68 1.71 -1.46", "Te 0.02 0.06 3.07 → 0.03 0.07 3.09", "Te 3.09 0.05 0.01 → 3.10 0.07 0.02", "Te 0.01 3.12 0.00 → 0.03 3.14 0.02"]}, "run_times": ["r²SCAN single point, in the DFT code, 2 runs (65 atoms): 36 to 98 s each on 16 vCPUs (AMD EPYC, Intel Xeon).", "HSE06 single point, in the DFT code, 2 runs (65 atoms): 239 to 247 s each on 16 vCPUs (AMD EPYC).", "RPA+ single point on r²SCAN's orbitals, in the DFT code, 2 runs (65 atoms): 2,952 to 3,424 s each on 32 vCPUs (AMD EPYC, Intel Xeon).", "RPA+ single point on HSE06's orbitals, in the DFT code, 2 runs (65 atoms): 3,415 to 8,461 s each on 32 vCPUs (AMD EPYC, Intel Xeon)."]}